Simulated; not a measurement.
{"series": "Knocking Cl off a surface that it ends, along the normal (class: oxide)", "what_changes": "the material, its face and the atom", "about": "These values are gathered from the members' own records, and the series may have further members that aren't given here. A pair of members is compared in the methods that have both. The methods disagree on it if two put it in opposite orders, each by more than any stated margin, and it's otherwise too close to tell if one is within that margin. Signs are counted likewise. A percentage is null where the mean size is within the margin. Agreement between methods doesn't show that they're right.", "quantities": [{"quantity": "the least kick that takes it off, in eV", "methods_and_checks": ["Molecular dynamics in r²SCAN in VASP, on few k-points, with each threshold found to within 3%. Where surfaces are compared, each has one site, chosen for its few bonds to the host, and beside a foreign atom if any is. It needn't be the easiest site. A group's atoms all get the same velocity, and the threshold for a recoil of just one of them could be quite different. A sample was searched again in other functionals. Three thresholds in r²SCAN were checked against electron-beam damage. A threshold's largest part is the energy to free an atom, which was checked by 24 elements' cohesive energies, without zero-point or spin–orbit terms. In r²SCAN those are a mean of 0.36 eV (6%) off, and the differences between elements 0.51 eV (25%), of which 94% have the right sign. The three thresholds meet the marks that were set beforehand, and those differences miss theirs, of 20%. Neither check has a surface of this sort, so it's unchecked."], "members": [{"member": "chlorinated monoclinic HfO₂(-111), with 2.3 terminal Cl and 6.9 bridging Cl per nm²: Cl from atom 118, with 1 bond to Hf", "note": "Its own record lists doubts.", "r²SCAN": 5.18}, {"member": "chlorinated rutile TiO₂(110), with 2.6 terminal Cl and 2.6 bridging Cl per nm²: Cl from atom 128, with 1 bond to Ti", "r²SCAN": 4.54}]}, {"quantity": "the frozen removal energy, in eV", "methods_and_checks": ["In VASP, on few k-points. The energy to take the kicked atoms far away with every atom frozen, theirs and the slab's, as single points on the r²SCAN structure. The slab and the free atoms are each neutral, and each the lowest that a few starting spins led to. The other methods start from r²SCAN's electronic states, and only rVV10 has long-range dispersion. Nothing relaxes, so it's more than a desorption energy. It can't be measured."], "members": [{"member": "chlorinated monoclinic HfO₂(-111), with 2.3 terminal Cl and 6.9 bridging Cl per nm²: Cl from atom 118, with 1 bond to Hf", "note": "Its own record lists doubts.", "r²SCAN": 5.28, "r²SCAN+rVV10": 5.44, "PBEsol": 5.28, "RPBE": 4.73, "HSE06": 5.23}, {"member": "chlorinated rutile TiO₂(110), with 2.6 terminal Cl and 2.6 bridging Cl per nm²: Cl from atom 128, with 1 bond to Ti", "r²SCAN": 4.14, "r²SCAN+rVV10": 4.29, "PBEsol": 4.28, "RPBE": 3.75, "HSE06": 3.73}], "agreement": {"margin": 0.1, "all methods": {"on_each_member's_sign": {"agree": 2, "disagree": 0}, "on_each_pair's_order": {"agree": 1, "disagree": 0}}, "r²SCAN+rVV10 against r²SCAN": {"on_each_member's_sign": {"agree": 2, "disagree": 0}, "on_each_pair's_order": {"agree": 1, "disagree": 0}, "mean_difference": 0.155, "mean_absolute_difference_as_percent_of_the_mean_size": 3.3, "mean_absolute_difference_in_changes_between_members_as_percent_of_their_mean_size": 0.9}, "PBEsol against r²SCAN": {"on_each_member's_sign": {"agree": 2, "disagree": 0}, "on_each_pair's_order": {"agree": 1, "disagree": 0}, "mean_difference": 0.07, "mean_absolute_difference_as_percent_of_the_mean_size": 1.5, "mean_absolute_difference_in_changes_between_members_as_percent_of_their_mean_size": 12.3}, "RPBE against r²SCAN": {"on_each_member's_sign": {"agree": 2, "disagree": 0}, "on_each_pair's_order": {"agree": 1, "disagree": 0}, "mean_difference": -0.47, "mean_absolute_difference_as_percent_of_the_mean_size": 10.0, "mean_absolute_difference_in_changes_between_members_as_percent_of_their_mean_size": 14.0}, "HSE06 against r²SCAN": {"on_each_member's_sign": {"agree": 2, "disagree": 0}, "on_each_pair's_order": {"agree": 1, "disagree": 0}, "mean_difference": -0.23, "mean_absolute_difference_as_percent_of_the_mean_size": 4.9, "mean_absolute_difference_in_changes_between_members_as_percent_of_their_mean_size": 31.6}}}]}